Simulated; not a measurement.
{"formula": "CuSbAs2", "space_group": "I-42d", "property": "Seebeck coefficient against doping and temperature", "of": {"carriers": "electrons"}, "method": {"name": "Boltzmann equation at a constant relaxation time, on r²SCAN's bands with spin–orbit coupling and without rVV10", "program": "The DFT code and BoltzTraP2 26.3.1", "known_error": "In our tests on six undoped semimetals at 300 K, it had the wrong sign in four, and missed the measured coefficients by 9 to 177 μV/K. In later tests with the DFT code on ScAs and WSi₂, whose bands overlap by over 1 eV, it had the right signs, and missed their small coefficients by up to 7 μV/K. Our only test on a doped crystal whose bands overlap by over 0.1 eV in r²SCAN was Cu₃SbSe₄, which is really a semiconductor, and there it missed measured coefficients by up to 340 μV/K."}, "notes": ["BoltzTraP2 interpolated the bands from 644 k-points that symmetry leaves distinct, and misses further points near the edges by about 2 meV.", "Each mass is that of one parabolic band with as many electrons and the same conductivity or Seebeck coefficient. Those are of the electrons alone, and count the undoped crystal's own among them.", "The values without an axis are for grains of all orientations side by side.", "While one sign of carrier conducts, the coefficient depends on how the relaxation time changes with energy, and not on its length. The second set of values has scattering in proportion to the density of states, which in doped crystals missed measurements by more, nearly always falling short, and sometimes had the wrong sign. Among undoped semimetals it had the measured sign in CoSi, NbP, NbAs, TaAs and ScAs, but on r²SCAN's bands not in Fe₂VAl.", "Doping only moves the Fermi level in the static crystal's bands, which is crude at 10²¹ per cm³. Phonon drag and polarons are left out, and whether the crystal can be so doped or so heated isn't calculated."], "caution": "Some of these results are doubtful; see the notes after them.", "structure": {"cell": {"a": 5.745, "c": 11.568}, "sites": [["Cu", "4a", 0, 0, 0], ["Sb", "4b", 0, 0, 0.5], ["As", "8d", 0.2059, 0.25, 0.125]], "relaxed_in": "r²SCAN+rVV10", "starting_structure": "a calculated one from the Alexandria database"}, "values": {"net_doping_per_cm3": [1e+18, 1e+19, 1e+20, 1e+21], "seebeck_coefficient_microvolt_per_K": {"300 K": [2, 1, -11, -36], "600 K": [0, -1, -18, -64], "900 K": [0, -2, -17, -77]}, "seebeck_coefficient_with_scattering_by_density_of_states_microvolt_per_K": {"300 K": [1, 0, -7, 0], "600 K": [9, 8, 1, -3], "900 K": [18, 17, 13, 0]}, "seebeck_coefficient_by_axis_microvolt_per_K": {"a": {"300 K": [8, 6, -7, -39], "600 K": [8, 6, -12, -69], "900 K": [6, 5, -11, -85]}, "c": {"300 K": [-7, -8, -18, -30], "600 K": [-14, -15, -28, -53], "900 K": [-14, -15, -27, -64]}}, "conductivity_over_relaxation_time_1e18_per_ohm_m_s": {"300 K": [35, 35, 35, 87], "600 K": [42, 42, 42, 85], "900 K": [51, 51, 52, 83]}, "conductivity_over_relaxation_time_by_axis_1e18_per_ohm_m_s": {"a": {"300 K": [33, 33, 33, 84], "600 K": [40, 40, 40, 82], "900 K": [50, 50, 50, 81]}, "c": {"300 K": [38, 39, 40, 94], "600 K": [44, 45, 46, 90], "900 K": [53, 53, 54, 86]}}, "undoped_seebeck_coefficient_microvolt_per_K": {"300 K": 2, "600 K": 0, "900 K": 0}, "undoped_seebeck_coefficient_with_scattering_by_density_of_states_microvolt_per_K": {"300 K": 1, "600 K": 9, "900 K": 18}, "undoped_seebeck_coefficient_by_axis_microvolt_per_K": {"a": {"300 K": 8, "600 K": 8, "900 K": 7}, "c": {"300 K": -7, "600 K": -14, "900 K": -13}}, "undoped_conductivity_over_relaxation_time_1e18_per_ohm_m_s": {"300 K": 35, "600 K": 42, "900 K": 51}, "undoped_conductivity_over_relaxation_time_by_axis_1e18_per_ohm_m_s": {"a": {"300 K": 33, "600 K": 40, "900 K": 50}, "c": {"300 K": 38, "600 K": 44, "900 K": 53}}, "undoped_carriers_of_each_sign_per_cm3": {"300 K": 1.6e+20, "600 K": 2e+20, "900 K": 2.7e+20}, "fermi_level_above_the_conduction_band_bottom_eV": {"300 K": [0.2, 0.21, 0.23, 0.43], "600 K": [0.2, 0.2, 0.23, 0.41], "900 K": [0.2, 0.2, 0.22, 0.39]}, "conductivity_mass_in_electron_masses": {"300 K": [0.27, 0.27, 0.27, 0.32], "600 K": [0.28, 0.28, 0.29, 0.34], "900 K": [0.31, 0.31, 0.31, 0.38]}, "seebeck_mass_in_electron_masses": {"300 K": [0.78, 0.79, 0.85, 1.2], "600 K": [0.88, 0.88, 0.92, 1.2], "900 K": [0.99, 0.99, 1.0, 1.2]}, "highest_power_factor_over_relaxation_time_1e10_W_per_m_K2_s": {"300 K": 11, "600 K": 34, "900 K": 50}, "doping_at_that_power_factor_per_cm3": {"300 K": 1e+21, "600 K": 1e+21, "900 K": 1e+21}, "seebeck_coefficient_at_that_power_factor_microvolt_per_K": {"300 K": -36, "600 K": -64, "900 K": -77}, "overlap_of_these_bands_eV": 0.4}, "ground_state": {"method": "r²SCAN+rVV10", "program": "dft", "energy_above_hull_meV_per_atom": 67, "magnetic_order": "none"}, "notes_on_the_results": {"notes": ["The undoped crystal's own electrons and holes change the coefficient by 10 μV/K or more up to 10²⁰ per cm³ at 300 K, up to 10²⁰ at 600 K and up to 10²¹ at 900 K, and the second set's often at heavier doping and lower temperature too. Those values, of which some even have their sign reversed, hang on the overlap, and on giving electrons and holes the same relaxation time. r²SCAN can close a real gap. HSE06 gives these bands no gap.", "The bands have an overlap of 0.40 eV, against an overlap of 0.31 eV without spin–orbit coupling. A narrow gap or an overlap can change much with the method, and these results with it.", "Within 0.3 eV of their bottom, the conduction bands have minima at a point near k = (0.47, 0.47, 0) (4 valleys, in one spin–orbit branch) and at a point near k = (0.46, 0.46, 0) (4 valleys, in one spin–orbit branch, 0.06 eV higher). Here k is in the reciprocal axes of the conventional cell. Valleys with a barrier of under 15 meV between them count as one. Where the coupling parts the spins, a valley that is named for a point may lie beside it.", "If the real crystal has a gap, even HSE06 may leave it too narrow or closed, since the structure was relaxed without one, which can move the bonds that set it.", "The undoped values hang on the overlap, and the coefficient above all on the assumption that electrons and holes have the same relaxation time.", "The highest power factor is sought among the dopings of 10¹⁷ to 10²¹ per cm³ that give the coefficient the carriers' own sign, and leave the Fermi level within 0.5 eV of the overlap. At 300, 600 and 900 K it is still rising at one of those limits. At 300, 600 and 900 K its coefficient is under 100 μV/K in size, so the carriers' own conduction of heat would leave a poor thermoelectric."]}, "run_times": {"this_property": ["r²SCAN single point, 2 runs (8 atoms): 6 s (75 k-points) and 17 s (432 k-points) on 4 vCPUs (AMD EPYC).", "r²SCAN single point with band energies, 3 runs (8 atoms, 245 k-points): from 13 s (bands at 10 k-points) to 29 s (bands at 105 k-points) on 4 vCPUs (AMD EPYC), summing to 56 s.", "r²SCAN single point with band energies (8 atoms, 245 k-points, bands at 336 k-points): 22 s on 16 vCPUs (AMD EPYC).", "r²SCAN+SOC single point with band energies, 4 runs (8 atoms, 245 k-points): from 20 s (bands at 27 k-points) to 80 s (bands at 260 k-points) on 16 vCPUs (AMD EPYC), summing to 3.6 min.", "BoltzTraP2, band interpolation and Boltzmann transport (8 atoms, 20 bands, 644 irreducible k-points): 16 s on 4 vCPUs (Intel Xeon).", "BoltzTraP2, band interpolation and search for valleys (8 atoms, 20 bands, 644 irreducible k-points): 16 s on 4 vCPUs (AMD EPYC).", "Together these used 72 vCPU-minutes."]}}